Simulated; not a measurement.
{"formula": "AuGa", "space_group": "Pnma", "property": "Bader charges", "method": {"name": "r²SCAN, with Bader's analysis of the density", "program": "our DFT code", "known_error": "In our tests on over 100 crystals, our DFT code's and VASP's mean charges of an element differed by 0.01 e in the median, and by about 0.3 e at most, in perchlorates, where our DFT code's match a calculation with all the electrons."}, "notes": ["A Bader charge is not an oxidation state: in a salt it's usually smaller, and in an alloy it also counts how the atoms share the space.", "Our own script averages the atoms' charges, and gives any maximum of the density on a bond between two like atoms of a non-metal or metalloid to those atoms.", "Electrons between the atoms, as in an electride, count as an atom's unless the density has a maximum there.", "The values leave out spin–orbit coupling."], "caution": "The crystal's structure or ground state is in some doubt; see the notes after the results.", "structure": {"cell": {"a": 6.101, "b": 3.658, "c": 6.36}, "sites": [["Au", "4c", 0.0043, 0.25, 0.1886], ["Ga", "4c", 0.1793, 0.25, 0.5759]], "relaxed_in": "r²SCAN", "starting_structure": "a measured one from the Crystallography Open Database"}, "values": {"mean_charges_e": {"Au": -0.66, "Ga": 0.66}, "mean_basin_volumes_Å3": {"Au": 21.6, "Ga": 13.9}}, "ground_state": {"method": "r²SCAN", "program": "our DFT code", "energy_above_hull_meV_per_atom": 0, "magnetic_order": "none"}, "notes_on_the_results": {"notes": ["The remaining notes are on the crystal's structure and ground state.", "Its cell's b ends 7% longer than in the measured structure from which it began, which is beyond the usual error."]}, "run_times": {"this_property": ["Our DFT code, r²SCAN single point with Bader charges (8 atoms, 600 k-points): 15 s on 4 vCPUs (AMD EPYC)."]}}